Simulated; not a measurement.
{"formula": "CaBiTaO6", "space_group": "P-31c", "property": "refractive index and optical absorption", "method": {"name": "r²SCAN by independent particles, moved to HSE06's gap, without excitons, local fields, phonons or spin–orbit coupling", "program": "dft", "known_error": "In our tests on 54 crystals with direct gaps over 1.2 eV, it missed the refractive index measured below the gap by 3% on average, while Abbe numbers were about a quarter too high, and absorption near the edge was often only half the measured."}, "notes": ["If p, d or f levels of Bi form a band edge, spin–orbit coupling mixes them, which can brighten a weak or forbidden transition, though not one that parity forbids.", "The onsets share the error of HSE06's gap. In our tests on 25 oxides of early transition metals to which it gave 2 to 4 eV, HSE06 missed the measured gap, mostly an edge of absorption, by 0.4 eV on average, and was usually too wide.", "The remaining notes are on the crystal's structure and ground state.", "The gap in r²SCAN is typically 20 to 30% too narrow, by our tests."], "values": {"refractive_index_at_long_wavelengths": 2.08, "electronic_permittivity": 4.34, "refractive_index_at_589_nm": 2.17, "refractive_index_at_589_nm_by_polarisation": {"across c": 2.26, "along c": 1.98}, "birefringence_at_long_wavelengths": 0.234, "birefringence_at_589_nm": 0.281, "abbe_number": 16, "onset_of_direct_absorption_at_1_per_μm_eV": 3.44, "onset_above_band_gap_eV": 0.27, "onset_of_direct_absorption_at_10_per_μm_eV": 3.85, "direct_absorption_at_589_nm_per_μm": 0, "efficiency_of_an_ideal_solar_cell_0.5_μm_thick_by_direct_absorption_percent": 1.5}, "structure": {"cell": {"a": 5.43, "c": 9.923}, "sites": [["Ca", "2b", 0, 0, 0], ["Bi", "2c", "1/3", "2/3", 0.25], ["Ta", "2d", "2/3", "1/3", 0.25], ["O", "12i", 0.0148, 0.3746, 0.6383]], "relaxed_in": "r²SCAN", "starting_structure": "a calculated one from the Alexandria database"}, "ground_state": {"method": "r²SCAN", "program": "dft", "energy_above_hull_meV_per_atom": 100, "magnetic_order": "none"}, "notes_on_the_results": {"notes": ["Every transition is moved up by 1.01 eV, which makes the least direct gap 3.29 eV, as in HSE06. The band gap in HSE06 is 3.17 eV, and without phonons nothing is absorbed between the two.", "The transition across r²SCAN's least direct gap, at Γ, is weak: its Kane energy 2|p|²/m is 0.02 eV, as a mean over polarisations (0.03 across c and 0.00 along c). That is summed over the 2 transitions within about 0.03 eV of the lowest. The first transition at that point whose mean Kane energy is 1 eV or more lies 0.34 eV higher.", "The polarisations' onsets lie close together: their spread, from where one reaches 1 per μm to where all do, is 0.02 eV.", "Up to 10 eV, the mean ε₂, smoothed by 0.1 eV, has peaks of 4.8 at 4.9 eV, 3.4 at 6.6 eV, 3.2 at 7.0 eV and 6.7 at 7.9 eV.", "Sunlight (AM1.5G) offers 1.1 mA/cm² above the band gap of 3.17 eV, of which a film 500 nm thick on a mirror, with no reflection at its front, absorbs 0.6 by direct transitions. With only the radiative loss of a perfect absorber with that gap, a film's efficiency would be 1.5%."]}, "run_times": {"this_property": ["HSE06 single point with band energies (18 atoms, 48 k-points, bands at 3 k-points): 33 s on 16 vCPUs (AMD EPYC).", "r²SCAN single point with independent-particle optics (18 atoms, 75 k-points, 149 bands, k·p interpolation between the k-points): 51 s on 4 vCPUs (AMD EPYC).", "r²SCAN single point with independent-particle optics (18 atoms, 75 k-points, 1 k-point for the optics, 46 empty bands): 14 s on 4 vCPUs (AMD EPYC).", "Together these used 13 vCPU-minutes."]}}